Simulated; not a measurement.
{"formula": "Na3Mg2RhO6", "space_group": "C2/m", "property": "relaxed structure and formation energy", "method": {"name": "r²SCAN", "program": "dft", "known_error": "On oxides and halides in our tests, it missed measured formation enthalpies by 0.07 eV per atom and volumes by 1% on average. Its competing phases and elements may have used any of our builds. Put on one zero, their energies agreed within 0.13 meV per atom in nine of ten, but about one magnetic run in fifty ended in another state."}, "notes": ["A learned potential took the relaxation's first steps, and DFT finished it. No distortion of lower symmetry was looked for, except any that an order of spins or orbitals brings, so the crystal may be unstable against one.", "The hull is built from a list of measured and predicted phases of these elements, in the same method. Most of those were relaxed by a learned potential and then loosely by DFT, which in a few left the potential's cell as it was.", "In our tests the cohesive energies of 22 transition metals missed by 0.4 eV per atom on average, and a compound carries its elements' errors in proportion.", "A label such as Na1 counts that element's sites, in the structure's order.", "The formation energy is relative to bcc Na, hcp Mg, fcc Rh and O₂ molecules.", "Our list of phases has no other structure of this formula, so none was compared.", "Its gap is called direct or indirect in the zone of the magnetic cell, which is twice as large as the crystal's primitive cell and folds its bands.", "The calculation leaves out spin–orbit coupling, which is strong on Rh, and can change or remove the moments, and with them the order and any gap.", "r²SCAN can choose the wrong magnetic order, or give one to a crystal that really has none."], "caution": "Some of these results are doubtful; see the notes after them.", "values": {"formation_energy_eV_per_atom": -1.926, "energy_above_hull_meV_per_atom": 0, "cohesive_energy_eV_per_atom": 4.35, "band_gap_eV": 0.08, "gap_is_direct": false, "least_direct_gap_eV": 0.11, "density_g_per_cm3": 4.13, "volume_Å3_per_atom": 10.59, "magnetic_order": "antiferromagnetic", "kind_of_order_is_decided_in_this_method": false, "net_moment_μB_per_formula_unit": 0.0, "dimensions_of_bonding": 3, "is_polar": false, "nearest_neighbours_Å": {"Rh–O": 1.95, "Mg–O": 2.08, "Na–O": 2.32}, "neighbours": {"Na1": "6 O (4 at 2.33 and 2 at 2.45 Å) [NaO₆ octahedron, angles 78 to 102°]", "Na2": "6 O (2 at 2.32, 2 at 2.35 and 2 at 2.39 Å) [NaO₆ octahedron, angles 76 to 101°]", "Mg": "6 O (2 at 2.08, 2 at 2.09 and 2 at 2.11 Å) [MgO₆ octahedron, angles 81 to 96°]", "Rh": "6 O (2 at 1.95 and 4 at 2.00 Å) [RhO₆ octahedron, angles 86 to 94°]", "O1": "1 Rh at 1.95 Å, 2 Mg at 2.11 Å and 3 Na (2 at 2.35 and 1 at 2.45 Å)", "O2": "1 Rh at 2.00 Å, 2 Mg at 2.08 and 2.09 Å and 3 Na (1 at 2.32, 1 at 2.33 and 1 at 2.39 Å)"}, "shortest_distances_of_other_pairs_Å": {"Na–Na": 3.0, "Mg–Mg": 3.01, "Mg–Rh": 3.03, "Na–Mg": 3.16, "Na–Rh": 3.17}, "lowest_mixture_of_other_formulas": [{"formula": "Na3RhO4", "space_group": "C2/m", "share_of_atoms": 0.667, "formation_energy_eV_per_atom": -1.4, "structure_is_from": "our own calculations"}, {"formula": "MgO", "space_group": "Fm-3m", "share_of_atoms": 0.333, "formation_energy_eV_per_atom": -2.973, "structure_is_from": "the Materials Project"}], "energy_above_that_mixture_meV_per_atom": -2}, "structure": {"cell": {"a": 5.24, "b": 9.146, "c": 5.587, "beta": 108.26}, "sites": [["Na", "2a", 0, 0, 0], ["Na", "4g", 0, 0.3303, 0], ["Mg", "4h", 0, 0.1686, 0.5], ["Rh", "2d", 0, 0.5, 0.5], ["O", "4i", 0.254, 0, 0.7], ["O", "8j", 0.2276, 0.3401, 0.7051]], "relaxed_in": "r²SCAN", "before_relaxation": {"source": "a calculated one from the Alexandria database", "space_group": "C2/m", "cell": {"a": 5.336, "b": 9.247, "c": 5.677, "beta": 108.36}, "sites": [["Na", "2a", 0, 0, 0], ["Na", "4g", 0, 0.3322, 0], ["Mg", "4h", 0, 0.1669, 0.5], ["Rh", "2d", 0, 0.5, 0.5], ["O", "4i", 0.2492, 0, 0.7017], ["O", "8j", 0.2274, 0.3405, 0.7036]]}}, "notes_on_the_results": {"notes": ["Through its 6 O, each Na shares edges with 6 Na, 4 Mg and 2 Rh, and corners with 4 Mg and 2 Rh. Through its 6 O, Mg shares edges with 6 Na, 3 Mg and 3 Rh, and corners with 6 Na. Through its 6 O, Rh shares edges with 6 Na and 6 Mg, and corners with 6 Na.", "The relaxed crystal is itself among the listed phases, one from Alexandria.", "The magnetic order is undecided, since the lowest states are too close to rank with confidence.", "Without a U, the gap in r²SCAN of a compound with moments on an open d shell can be several times too narrow."]}, "run_times": {"relaxation_and_ground_state": ["The learned potential PET-MAD, first guess at the structure, which DFT may not use (12 atoms): 13 s on 4 vCPUs (AMD EPYC).", "r²SCAN single point, 2 runs (12 atoms): 6 s (240 k-points, light settings) and 14 s (80 k-points, spin-polarised) on 4 vCPUs.", "r²SCAN single point, 11 runs (spin-polarised): from 8 s (12 atoms, 240 k-points, light settings) to 34 s (48 atoms, 72 k-points, light settings) on 16 vCPUs (AMD EPYC), summing to 2.6 min.", "r²SCAN relaxation (12 atoms, 288 k-points, spin-polarised, 9 steps): 23 s on 16 vCPUs (AMD EPYC).", "r²SCAN single point with band energies, 3 runs (24 atoms, 400 k-points, spin-polarised): from 25 s (bands at 30 k-points) to 51 s (bands at 286 k-points) on 16 vCPUs (AMD EPYC), summing to 1.8 min.", "Together these used 78 vCPU-minutes."]}}